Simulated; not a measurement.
{"formula": "OsO2", "space_group": "P4_2/mnm", "property": "Mössbauer parameters", "of": {"nucleus": "189Os"}, "method": {"name": "r²SCAN", "program": "dft", "known_error": "These runs use's own PAW data, which differ from the ground state's."}, "notes": ["The parameters are for atoms at rest. Velocities are for the γ ray of 36.2 keV. The coupling is eQVzz, for the ground level's tabulated quadrupole moment Q of +860 mb (Stone, IAEA, INDC(NDS)-0833, 2021).", "The isomer shift is against a source of ¹⁸⁹Ir, from the density at the nucleus by a straight line that is fitted to the measured shifts of 5 sites. So few sites, none of them in an alloy, make the known error itself unsure, and three of them are complex ions, which we calculated in salts of our own choice. We haven't compared this nucleus's calculated couplings with measured ones.", "Spin–orbit coupling is left out, which can move the gradients at and beside Os. In our tests it moved some heavy elements' by next to nothing, and Bi's in Bi₂Se₃ by over half."], "structure": {"cell": {"a": 4.466, "c": 3.193}, "sites": [["Os", "2a", 0, 0, 0], ["O", "4f", 0.3081, 0.3081, 0]], "relaxed_in": "r²SCAN", "starting_structure": "a measured one from the Crystallography Open Database"}, "values": {"sites": {"Os": {"isomer_shift_mm_per_s": 0.85, "quadrupole_coupling_mm_per_s": -18.59, "Vzz_1e21_V_per_m2": -26.1, "asymmetry": 0.14, "Vzz_axis": "along c"}}}, "ground_state": {"method": "r²SCAN", "program": "dft", "energy_above_hull_meV_per_atom": 0, "magnetic_order": "none"}, "notes_on_the_results": {"notes": ["By Löwdin's projections in the DFT code, Os's d orbitals hold 6.12 electrons, and dxy + dx²−y² − (dxz + dyz)/2 − dz² is −0.18, with z along the axis of Vzz. These counts move charge from anions to cations, so they compare only between sites with like neighbours, and to about 0.03 electron. A positive imbalance makes Vzz more positive, but uneven p orbitals, which aren't counted, often outweigh it."]}, "run_times": {"this_property": ["r²SCAN single point with electric field gradients (6 atoms, 5,832 k-points): 36 s on 4 vCPUs (Intel Xeon).", "r²SCAN single point with electric field gradients on a coarser k-mesh as a check (6 atoms, 2,744 k-points): 31 s on 4 vCPUs (Intel Xeon).", "r²SCAN single point (6 atoms, 1,408 k-points): 7 s on 4 vCPUs (AMD EPYC).", "Together these used 4.9 vCPU-minutes."]}}